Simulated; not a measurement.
{"formula": "LaTh3As4", "space_group": "Cmmm", "property": "optical response and colour of a metal", "method": {"name": "r²SCAN+rVV10", "program": "dft", "known_error": "In our tests on 21 metals, its reflectance near 633 nm missed the measured one by 4 percentage points in the median, but by 19 to 28 in copper, TiN and AuAl₂, and in an earlier test by 38 in VN."}, "notes": ["The spectrum is that of independent particles, without local fields or spin–orbit coupling. The free electrons' damping isn't calculated, but taken as 0.1 eV. The transitions between bands are smeared by 0.1 eV, and their lifetimes, which would smooth peaks and dips, are left out.", "A reflectance is a flat surface's at normal incidence, and the colour is that of its mirror reflection in daylight. They and ε are means over polarisations. The film is free-standing and has that mean ε, and the sunlight is AM1.5G. The sphere is far smaller than the wavelength, and a value for a range is a mean over photon energy.", "r²SCAN+rVV10 misplaces the f levels of La, so the transitions from or to them are unreliable.", "The lowest plasmon is taken as the first energy at which ε₁ rises through zero with an ε₂ under 2, or under 5 if that zero is sharp. The strongest peak of energy loss can lie far higher."], "values": {"unscreened_plasma_energy_of_free_electrons_eV": 4.62, "least_unscreened_plasma_energy_over_polarisations_eV": 4.57, "polarisation_of_plasmon_and_onset": "none, as they are those of the mean ε", "lowest_plasmon_eV": 1.49, "interband_onset_eV": null, "width_of_clear_window_above_plasmon_eV": 0.0, "reflectance_percent": {"450 nm": 31, "550 nm": 25, "633 nm": 23, "650 nm": 22}, "permittivity_at_633_nm": {"ε1": 6.2, "ε2": 3.9}, "interband_ε2": {"0.5 eV": 4.9, "0.75 eV": 1.8, "1 eV": 1.5, "1.25 eV": 1.2, "1.5 eV": 1.2, "2 eV": 3.8, "3 eV": 7.4, "5 eV": 8.7}, "colour_CIELAB": {"L*": 58, "a*": 0, "b*": -9, "C*": 9}, "sunlight_absorbed_by_an_opaque_piece_percent": 56, "daylight_through_a_10_nm_film_percent": 60, "width_of_hyperbolic_range_eV": 0.0, "absorption_of_a_small_sphere_in_water_um2_per_um3": {"400 to 700 nm": 8.4, "700 to 1350 nm": 19}, "mean_interband_ε2_from_800_to_2500_nm": 1.7}, "structure": {"cell": {"a": 8.529, "b": 12.067, "c": 4.263}, "sites": [["La", "2a", 0, 0, 0], ["Th", "2b", 0.5, 0, 0], ["Th", "4f", 0.25, 0.25, 0.5], ["As", "4h", 0.2552, 0, 0.5], ["As", "4i", 0, 0.2523, 0]], "relaxed_in": "r²SCAN+rVV10", "starting_structure": "a calculated one from the Alexandria database"}, "ground_state": {"method": "r²SCAN+rVV10", "program": "dft", "energy_above_hull_meV_per_atom": 3, "magnetic_order": "none"}, "notes_on_the_results": {"notes": ["The free electrons' plasma energy is 4.62 eV (4.7 along a, 4.6 along b and 4.6 along c). With the transitions between bands, the lowest plasmon lies at 1.49 eV, where the mean ε₁ rises through zero and ε₂, with the free electrons' part, is 1.8. By axis, the lowest plasmons are: 1.49 eV along a, 1.50 eV along b and 1.49 eV along c.", "Up to 8 eV, the mean ε₂ of the transitions between bands has local peaks of 13 at 4.6 eV and 13 at 6.8 eV. It is already over 1 at 0.3 eV, the lowest energy that is looked at, so no onset is given. It is over 1 at the plasmon, so no clear window, in which it would stay under 1, opens there.", "Between 0.5 and 5 eV, a small sphere of it in water absorbs with its most prominent peak at 1.33 eV, where its cross-section for each volume is 70 μm² per μm³ and ε is −3.4 + 2.0i. The sphere's plasmon needs ε₁ near −3.5 and a small ε₂."]}, "run_times": {"this_property": ["r²SCAN+rVV10 single point with independent-particle optics (8 atoms, 250 k-points, 164 bands, k·p interpolation between the k-points): 2.5 min on 4 vCPUs (Intel Xeon)."]}}